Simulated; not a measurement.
{"formula": "Mg7Rh2In2", "space_group": "Immm", "property": "relaxed structure and formation energy", "method": {"name": "r²SCAN", "program": "dft", "known_error": "On alloys and other crystals with few anions or none in our tests, it missed measured formation enthalpies by 0.05 eV per atom and volumes by 1.5% on average. Its competing phases and elements may have used any of our builds. Put on one zero, their energies agreed within 0.13 meV per atom in nine of ten, but about one magnetic run in fifty ended in another state."}, "notes": ["A learned potential took the relaxation's first steps, and DFT finished it. No distortion of lower symmetry was looked for, except any that an order of spins or orbitals brings, so the crystal may be unstable against one.", "The hull is built from a list of measured and predicted phases of these elements, in the same method. Most of those were relaxed by a learned potential and then loosely by DFT, which in a few left the potential's cell as it was.", "In our tests the cohesive energies of 22 transition metals missed by 0.4 eV per atom on average, and a compound carries its elements' errors in proportion.", "The states at the Fermi level are averaged over about 0.1 eV.", "A label such as Mg1 counts that element's sites, in the structure's order.", "The formation energy is relative to hcp Mg, fcc Rh and tetragonal In.", "Our list of phases has no other structure of this formula, so none was compared."], "structure": {"cell": {"a": 4.421, "b": 8.694, "c": 11.286}, "sites": [["Mg", "2a", 0, 0, 0], ["Mg", "4j", 0.5, 0, 0.1646], ["Mg", "8l", 0, 0.2709, 0.1388], ["Rh", "4h", 0, 0.2795, 0.5], ["In", "4i", 0, 0, 0.3643]], "relaxed_in": "r²SCAN", "before_relaxation": {"source": "a calculated one from the Alexandria database", "space_group": "Immm", "cell": {"a": 4.473, "b": 8.715, "c": 11.367}, "sites": [["Mg", "2a", 0, 0, 0], ["Mg", "4j", 0.5, 0, 0.1656], ["Mg", "8l", 0, 0.2723, 0.1377], ["Rh", "4h", 0, 0.2809, 0.5], ["In", "4i", 0, 0, 0.3628]]}}, "values": {"formation_energy_eV_per_atom": -0.289, "energy_above_hull_meV_per_atom": 57, "cohesive_energy_eV_per_atom": 2.8, "band_gap_eV": 0.0, "states_at_fermi_level_per_eV_per_atom": 0.33, "unenhanced_sommerfeld_coefficient_mJ_per_K2_per_mol_of_atoms": 0.79, "density_g_per_cm3": 4.64, "volume_Å3_per_atom": 19.72, "magnetic_order": "none", "dimensions_of_bonding": 3, "is_polar": false, "nearest_neighbours_Å": {"Mg–Rh": 2.67, "Mg–Mg": 2.83, "Rh–In": 2.87}, "neighbours": {"Mg1": "8 Mg (4 at 2.83 and 4 at 2.89 Å) and 4 Rh at 2.93 Å [distorted cuboctahedron]", "Mg2": "2 Rh at 2.67 Å, 8 Mg (2 at 2.89, 2 at 2.98 and 4 at 3.24 Å) and 2 In at 3.16 Å", "Mg3": "2 Rh at 2.74 Å, 7 Mg at 2.83 to 3.36 Å and 3 In (2 at 2.98 and 1 at 3.47 Å)", "Rh": "8 Mg (2 at 2.67, 4 at 2.74 and 2 at 2.93 Å) and 2 In at 2.87 Å", "In": "2 Rh at 2.87 Å, 8 Mg (4 at 2.98, 2 at 3.16 and 2 at 3.47 Å) and 1 In at 3.06 Å"}, "shortest_distances_of_other_pairs_Å": {"Rh–Rh": 3.83}, "lowest_mixture_of_other_formulas": [{"formula": "Mg3RhIn", "space_group": "Cmcm", "share_of_atoms": 0.837, "formation_energy_eV_per_atom": -0.377, "structure_is_by_analogy": true}, {"formula": "Mg44Rh7", "space_group": "F-43m", "share_of_atoms": 0.105, "formation_energy_eV_per_atom": -0.228, "structure_is_from": "the Materials Project"}, {"formula": "Mg3In", "space_group": "Pm-3m", "share_of_atoms": 0.058, "formation_energy_eV_per_atom": -0.111, "structure_is_from": "the Materials Project"}], "energy_above_that_mixture_meV_per_atom": 57}, "notes_on_the_results": {"notes": ["No lower state came from starting with parallel or opposed spins."]}, "run_times": {"relaxation_and_ground_state": ["The learned potential PET-MAD, first guess at the structure, which DFT may not use (11 atoms): 12 s on 4 vCPUs (AMD EPYC).", "r²SCAN single point, 6 runs (11 atoms): from 11 s (144 k-points, light settings) to 28 s (432 k-points) on 4 vCPUs (AMD EPYC), summing to 92 s.", "r²SCAN single point, 4 runs (22 atoms, 72 k-points, spin-polarised, light settings): 13 to 16 s each on 16 vCPUs (AMD EPYC), summing to 55 s.", "r²SCAN relaxation, 2 runs (11 atoms): 16 s (288 k-points, 5 steps) and 16 s (432 k-points, 4 steps) on 16 vCPUs (AMD EPYC).", "r²SCAN single point with band energies (11 atoms, 288 k-points, bands at 193 k-points): 14 s on 16 vCPUs (AMD EPYC).", "Together these used 34 vCPU-minutes."]}}